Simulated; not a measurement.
{"formula": "Hg7P6Br4", "space_group": "P2_1/c", "property": "elastic stiffness", "method": {"name": "r²SCAN, from the stresses under strains of about 1% with the atoms relaxed, at 0 K", "program": "dft", "known_error": "In our tests of r²SCAN on semiconductors and insulators without moments, the bulk modulus was typically 6% from the measured one (167 crystals), and the shear modulus 4%, mostly too high (57)."}, "notes": ["The constants are the independent ones, in Voigt's notation, with x along a and y in the plane of a and b.", "The first three moduli are a polycrystal's, as Hill's means of Reuss's and Voigt's bounds, and they give the sound speeds and the Debye temperature. The hydrostatic bulk modulus is a single crystal's, in the limit of zero pressure. The minimum conductivity is Cahill's estimate of what vibrations alone would carry in the same solid fully disordered, at high temperature, and isn't the crystal's.", "An elastically stable crystal can still have unstable vibrations.", "The values leave out spin–orbit coupling.", "The remaining notes are on the crystal's structure and ground state.", "The gap in r²SCAN is typically 20 to 30% too narrow, by our tests."], "values": {"bulk_modulus_GPa": 34.9, "shear_modulus_GPa": 17.0, "young_modulus_GPa": 44.0, "poisson_ratio": 0.29, "elastically_stable": true, "elastic_constants_GPa": {"C11": 50.6, "C12": 27.1, "C13": 23.6, "C22": 54.7, "C23": 24.8, "C33": 59.4, "C44": 18.1, "C55": 19.0, "C66": 20.9, "C15": 4.9, "C25": 4.0, "C35": -4.1, "C46": 0.8}, "density_g_per_cm3": 7.2, "hydrostatic_bulk_modulus_GPa": 34.8, "bulk_modulus_bounds_GPa": [34.8, 35.1], "shear_modulus_bounds_GPa": [16.5, 17.5], "universal_anisotropy_index": 0.32, "bulk_over_shear_modulus": 2.05, "young_moduli_along_x_y_z_GPa": [33.5, 36.6, 42.2], "linear_compressibilities_along_x_y_z_per_TPa": [11.3, 9.14, 8.33], "longitudinal_sound_speed_km_per_s": 2.83, "transverse_sound_speed_km_per_s": 1.54, "mean_sound_speed_km_per_s": 1.72, "debye_temperature_K": 173, "minimum_lattice_thermal_conductivity_W_per_m_K": 0.38}, "structure": {"cell": {"a": 8.384, "b": 8.199, "c": 14.389, "beta": 117.02}, "sites": [["Hg", "2a", 0, 0, 0], ["Hg", "4e", 0.0237, 0.1109, 0.2931], ["Hg", "4e", 0.2969, 0.6422, 0.0088], ["Hg", "4e", 0.4963, 0.5579, 0.3265], ["P", "4e", 0.258, 0.739, 0.7593], ["P", "4e", 0.2669, 0.6442, 0.6198], ["P", "4e", 0.314, 0.5211, 0.8577], ["Br", "4e", 0.1908, 0.1333, 0.6157], ["Br", "4e", 0.2715, 0.0975, 0.9176]], "relaxed_in": "r²SCAN", "starting_structure": "a calculated one from the Materials Cloud three-dimensional crystals database, as copied in the data set Massive Atomic Diversity"}, "ground_state": {"method": "r²SCAN", "program": "dft", "energy_above_hull_meV_per_atom": 0, "magnetic_order": "none"}, "run_times": {"this_property": ["r²SCAN relaxation in a fixed cell for the elastic constants, 9 runs (34 atoms, 24 k-points): from 50 s (3 steps) to 1.8 min (6 steps) on 16 vCPUs (Intel Xeon), summing to 12 min."]}}